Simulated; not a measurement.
{"formula": "Y6TcO12", "space_group": "R-3", "property": "refractive index and optical absorption", "method": {"name": "r²SCAN by independent particles, moved to HSE06's gap, without excitons, local fields, phonons or spin–orbit coupling", "program": "dft", "known_error": "We have no test on magnets, and in our tests on 54 other crystals with direct gaps over 1.2 eV, it missed the refractive index measured below the gap by 3% on average."}, "notes": ["The onsets share the error of HSE06's gap. In our one test on a magnet of a 4d or 5d metal HSE06's gap was about 2 eV wider than the measured one, and in 44 magnetic insulators of 3d metals it missed by 0.7 eV on average.", "Coordinates of k are in the reciprocal axes of the conventional cell.", "The remaining notes are on the crystal's structure and ground state.", "r²SCAN can choose the wrong magnetic order, or give one to a crystal that really has none."], "caution": "Some of these results are doubtful; see the notes after them.", "structure": {"cell": {"a": 9.744, "c": 9.316}, "sites": [["Y", "18f", 0.0428, 0.2549, 0.6445], ["Tc", "3a", 0, 0, 0], ["O", "18f", 0.0325, 0.2239, 0.4007], ["O", "18f", 0.0392, 0.1839, 0.8893]], "relaxed_in": "r²SCAN", "starting_structure": "a calculated one from the Open Quantum Materials Database"}, "values": {"refractive_index_at_long_wavelengths": 2.16, "electronic_permittivity": 4.65, "refractive_index_at_589_nm": 2.22, "refractive_index_at_589_nm_by_polarisation": {"across c": 2.23, "along c": 2.2}, "birefringence_at_long_wavelengths": 0.052, "birefringence_at_589_nm": 0.029, "abbe_number": null, "onset_of_direct_absorption_at_1_per_μm_eV": 1.75, "onset_above_band_gap_eV": 0.12, "onset_of_direct_absorption_at_10_per_μm_eV": 3.28, "direct_absorption_at_589_nm_per_μm": 0, "efficiency_of_an_ideal_solar_cell_0.5_μm_thick_by_direct_absorption_percent": 12.2}, "ground_state": {"method": "r²SCAN", "program": "dft", "energy_above_hull_meV_per_atom": 6, "magnetic_order": "ferromagnetic", "kind_of_order_is_decided_in_this_method": false}, "notes_on_the_results": {"notes": ["Every transition is moved up by 1.28 eV, which makes the least direct gap 1.64 eV, as in HSE06. That is also its band gap.", "The transition across r²SCAN's least direct gap, at the zone-boundary point k = (0.5, 0, 0.5), is forbidden or nearly so: its Kane energy 2|p|²/m is under 0.01 eV. The first transition at that point whose mean Kane energy is 1 eV or more lies 2.16 eV higher.", "The polarisations' onsets lie close together: their spread, from where one reaches 1 per μm to where all do, is 0.03 eV.", "Up to 9 eV, the mean ε₂, smoothed by 0.1 eV, has peaks of 0.47 at 1.9 eV, 4.3 at 3.9 eV and 4.8 at 8.2 eV.", "The mean index rises by 0.1462 from 656 to 486 nm, for an Abbe number of 8.3, which doesn't count, since the crystal absorbs at or near those wavelengths.", "Sunlight (AM1.5G) offers 24.5 mA/cm² above the band gap of 1.64 eV, of which a film 500 nm thick on a mirror, with no reflection at its front, absorbs 10.1. With only the radiative loss of a perfect absorber with that gap, a film's efficiency would be 12.2%. That is as uncertain as the absorption near the edge.", "The shift exceeds the gap that it corrects, so the strength of the absorption near the edge is uncertain. Where that absorption is strong, the index is uncertain too, even at long wavelengths. In a magnet one shift for all transitions is crude, and those within an ion's own shell, which colour many such crystals, are missing.", "HSE06 can hold up moments and open a false gap in a compound of a 4d or 5d metal that is really a metal, as many ruthenates and molybdates are.", "The remaining notes are on the crystal's structure and ground state.", "The magnetic order is undecided, since the lowest states are too close to rank with confidence.", "The gap depends on the order: in r²SCAN and on the same k-points, another state, with opposed spins and no net moment, has a gap that is 0.11 eV wider.", "Without a U, the gap in r²SCAN of a compound with moments on an open d shell can be several times too narrow."]}, "run_times": {"this_property": ["HSE06 single point with band energies (19 atoms, 54 k-points, bands at 3 k-points, spin-polarised): 38 s on 16 vCPUs (AMD EPYC).", "r²SCAN single point with independent-particle optics (19 atoms, 160 k-points, 168 bands, k·p interpolation between the k-points, spin-polarised): 61 s on 16 vCPUs (Intel Xeon).", "r²SCAN single point with independent-particle optics (19 atoms, 160 k-points, 1 k-point for the optics, 58 empty bands, spin-polarised): 24 s on 16 vCPUs (Intel Xeon).", "Together these used 33 vCPU-minutes."]}}